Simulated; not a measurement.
{"formula": "Pd4Cu3Sn", "space_group": "P4/mmm", "property": "optical response and colour of a metal", "method": {"name": "r²SCAN", "program": "dft", "known_error": "In our tests on 21 metals, its reflectance near 633 nm missed the measured one by 4 percentage points in the median, but by 19 to 28 in copper, TiN and AuAl₂, and in an earlier test by 38 in VN."}, "notes": ["The spectrum is that of independent particles, without local fields or spin–orbit coupling. The free electrons' damping isn't calculated, but taken as 0.1 eV. The transitions between bands are smeared by 0.1 eV, and their lifetimes, which would smooth peaks and dips, are left out.", "A reflectance is a flat surface's at normal incidence, and the colour is that of its mirror reflection in daylight. They and ε are means over polarisations. The film is free-standing and has that mean ε, and the sunlight is AM1.5G. The sphere is far smaller than the wavelength, and a value for a range is a mean over photon energy.", "r²SCAN puts the filled d bands of Cu too high, so any transitions from them begin too low, in a true metal by some tenths of an eV.", "The lowest plasmon is taken as the first energy at which ε₁ rises through zero with an ε₂ under 2, or under 5 if that zero is sharp."], "structure": {"cell": {"a": 4.404, "c": 5.882}, "sites": [["Pd", "4i", 0, 0.5, 0.242], ["Cu", "1a", 0, 0, 0], ["Cu", "1b", 0, 0, 0.5], ["Cu", "1c", 0.5, 0.5, 0], ["Sn", "1d", 0.5, 0.5, 0.5]], "relaxed_in": "r²SCAN", "starting_structure": "a calculated one from the Alexandria database"}, "values": {"unscreened_plasma_energy_of_free_electrons_eV": 5.49, "least_unscreened_plasma_energy_over_polarisations_eV": 5.28, "polarisation_of_plasmon_and_onset": "none, as they are those of the mean ε", "lowest_plasmon_eV": null, "interband_onset_eV": null, "reflectance_percent": {"450 nm": 52, "550 nm": 60, "633 nm": 64, "650 nm": 65}, "permittivity_at_633_nm": {"ε1": -9.2, "ε2": 16}, "interband_ε2": {"0.5 eV": 49, "0.75 eV": 43, "1 eV": 33, "1.25 eV": 28, "1.5 eV": 23, "2 eV": 15, "3 eV": 8.8, "5 eV": 5.6}, "plasmonic_quality_−ε1/ε2_at_633_nm": 0.59, "colour_CIELAB": {"L*": 82, "a*": 1, "b*": 7, "C*": 7}, "sunlight_absorbed_by_an_opaque_piece_percent": 35, "daylight_through_a_10_nm_film_percent": 31, "width_of_hyperbolic_range_eV": 0.0, "absorption_of_a_small_sphere_in_water_um2_per_um3": {"400 to 700 nm": 23, "700 to 1350 nm": 4.7}, "mean_interband_ε2_from_800_to_2500_nm": 34}, "ground_state": {"method": "r²SCAN", "program": "dft", "energy_above_hull_meV_per_atom": 15, "magnetic_order": "none"}, "notes_on_the_results": {"notes": ["The free electrons' plasma energy is 5.49 eV (5.6 across c and 5.3 along c). The mean ε₁ first rises through zero at 4.47 eV, but with an ε₂ of 5.2 that is too damped to count as a plasmon. The mean ε has no plasmon up to 24 eV.", "The mean ε₂ of the transitions between bands is already over 1 at 0.3 eV, the lowest energy that is looked at, so no onset is given.", "At 633 nm, depending on the polarisation, it reflects 66% across c and 59% along c, a contrast of 7 points.", "The absorption of a small sphere of it in water has no strong, clear peak between 0.5 and 5 eV, but rises to 61 μm² per μm³ by 5 eV. The sphere's plasmon needs ε₁ near −3.5 and a small ε₂.", "From 5.26 eV to 5.62 eV, ε₁ is negative for one polarisation and positive for another, and that is the widest of several such stretches. But to count as hyperbolic it has to be larger in size than ε₂ in both, and no such range is 0.05 eV wide. Within that stretch it comes nearest at 5.44 eV, where ε is 0.68 + 5.5i across c and −0.32 + 5.4i along c.", "The remaining notes are on the crystal's structure and ground state.", "The crystal's relaxation began in space group Pmma with 16 atoms in the primitive cell, and ended within 0.03 Å of the higher symmetry of space group P4/mmm."]}, "run_times": {"this_property": ["r²SCAN single point with independent-particle optics (8 atoms, 490 k-points, 245-point k-mesh for the optics, 130 bands, k·p interpolation between the k-points): 56 s on 4 vCPUs (AMD EPYC)."]}}